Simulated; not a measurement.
{"formula": "Ag2GaAlSe4", "space_group": "I-4", "property": "Seebeck coefficient against doping and temperature", "of": {"carriers": "holes"}, "method": {"name": "Boltzmann equation at a constant relaxation time, on r²SCAN's bands with spin–orbit coupling and without rVV10", "program": "The DFT code and BoltzTraP2 26.3.1"}, "notes": ["BoltzTraP2 interpolated the bands from 328 k-points that symmetry leaves distinct, and misses further points near the edges by about 2 meV.", "Each mass is that of one parabolic band with as many holes and the same conductivity or Seebeck coefficient.", "The values without an axis are for grains of all orientations side by side.", "While one sign of carrier conducts, the coefficient depends on how the relaxation time changes with energy, and not on its length. The second set of values has scattering in proportion to the density of states, which in doped crystals missed measurements by more, nearly always falling short, and sometimes had the wrong sign.", "Doping only moves the Fermi level in the static crystal's bands, which is crude at 10²¹ per cm³. Phonon drag and polarons are left out, and whether the crystal can be so doped or so heated isn't calculated.", "The remaining notes are on the crystal's structure and ground state.", "r²SCAN+rVV10 puts Cu's and Ag's filled d levels too high, so such a compound's gap is typically 0.6 to 1.1 eV too narrow, and can close."], "caution": "Some of these results are doubtful; see the notes after them.", "values": {"net_doping_per_cm3": [1e+18, 1e+19, 1e+20, 1e+21], "seebeck_coefficient_microvolt_per_K": {"300 K": [490, 301, 161, 86], "600 K": [666, 470, 286, 140], "900 K": [743, 547, 353, 176]}, "seebeck_coefficient_with_scattering_by_density_of_states_microvolt_per_K": {"300 K": [382, 191, 47, 3], "600 K": [521, 325, 144, 38], "900 K": [537, 414, 224, 79]}, "seebeck_coefficient_by_axis_microvolt_per_K": {"a": {"300 K": [520, 329, 176, 90], "600 K": [683, 486, 299, 145], "900 K": [753, 557, 362, 181]}, "c": {"300 K": [457, 268, 136, 79], "600 K": [636, 440, 262, 129], "900 K": [723, 527, 335, 164]}}, "conductivity_over_relaxation_time_1e18_per_ohm_m_s": {"300 K": [0.038, 0.36, 3.0, 21], "600 K": [0.025, 0.25, 2.3, 18], "900 K": [0.018, 0.18, 1.8, 15]}, "conductivity_over_relaxation_time_by_axis_1e18_per_ohm_m_s": {"a": {"300 K": [0.03, 0.29, 2.8, 22], "600 K": [0.024, 0.24, 2.3, 19], "900 K": [0.019, 0.19, 1.8, 16]}, "c": {"300 K": [0.054, 0.5, 3.5, 20], "600 K": [0.027, 0.27, 2.4, 16], "900 K": [0.018, 0.18, 1.7, 14]}}, "undoped_seebeck_coefficient_microvolt_per_K": {"900 K": -576}, "undoped_seebeck_coefficient_with_scattering_by_density_of_states_microvolt_per_K": {"900 K": -704}, "undoped_seebeck_coefficient_by_axis_microvolt_per_K": {"a": {"900 K": -570}, "c": {"900 K": -586}}, "undoped_conductivity_over_relaxation_time_1e18_per_ohm_m_s": {"900 K": 0.0021}, "undoped_conductivity_over_relaxation_time_by_axis_1e18_per_ohm_m_s": {"a": {"900 K": 0.0021}, "c": {"900 K": 0.0022}}, "undoped_carriers_of_each_sign_per_cm3": {"900 K": 1.2e+16}, "fermi_level_below_the_valence_band_top_eV": {"300 K": [-0.08, -0.01, 0.07, 0.19], "600 K": [-0.24, -0.12, 0.0, 0.16], "900 K": [-0.45, -0.27, -0.09, 0.11]}, "conductivity_mass_in_electron_masses": {"300 K": [0.75, 0.77, 0.93, 1.3], "600 K": [1.1, 1.1, 1.2, 1.6], "900 K": [1.5, 1.5, 1.6, 1.8]}, "seebeck_mass_in_electron_masses": {"300 K": [0.97, 1.0, 1.5, 3.0], "600 K": [1.9, 1.9, 2.1, 2.8], "900 K": [2.3, 2.4, 2.4, 2.6]}, "highest_power_factor_over_relaxation_time_1e10_W_per_m_K2_s": {"300 K": 16, "600 K": 35, "900 K": 47}, "doping_at_that_power_factor_per_cm3": {"300 K": 1e+21, "600 K": 1e+21, "900 K": 1e+21}, "seebeck_coefficient_at_that_power_factor_microvolt_per_K": {"300 K": 86, "600 K": 142, "900 K": 176}, "with_a_coefficient_of_at_least_100_microvolt_per_K": {"highest_power_factor_over_relaxation_time_1e10_W_per_m_K2_s": {"300 K": 14}, "doping_at_that_power_factor_per_cm3": {"300 K": 6e+20}, "seebeck_coefficient_at_that_power_factor_microvolt_per_K": {"300 K": 101}}, "gap_of_these_bands_eV": 1.3}, "structure": {"cell": {"a": 5.985, "c": 10.886}, "sites": [["Ag", "2a", 0, 0, 0], ["Ag", "2c", 0, 0.5, 0.25], ["Ga", "2b", 0, 0, 0.5], ["Al", "2d", 0, 0.5, 0.75], ["Se", "8g", 0.2163, 0.2509, 0.6259]], "relaxed_in": "r²SCAN+rVV10", "starting_structure": "a calculated one from the Open Quantum Materials Database"}, "ground_state": {"method": "r²SCAN+rVV10", "program": "dft", "energy_above_hull_meV_per_atom": 1, "magnetic_order": "none"}, "notes_on_the_results": {"notes": ["The bands have a gap of 1.30 eV, against a gap of 1.34 eV without spin–orbit coupling.", "Within 0.3 eV of their top, the valence bands have maxima at Γ (one valley), at a point near k = (0.57, 0, 0.01) (4 valleys, with one spin, 0.21 eV lower), at a point near k = (0.57, 0, 0.01) (4 valleys, with one spin, 0.23 eV lower) and at Γ (one valley, 0.23 eV lower). Here k is in the reciprocal axes of the conventional cell. Valleys with a barrier of under 15 meV between them count as one. Where the coupling parts the spins, a valley that is named for a point may lie beside it.", "At 900 K and light doping, the undoped crystal's own electrons and holes shrink the second set's values, which then hang on the gap.", "The undoped values hang on the gap, and the coefficient above all on the assumption that electrons and holes have the same relaxation time. At 900 K they hold only for a perfect crystal, since a real one's defects can outnumber so few carriers. At 300 and 600 K the gap is too wide for the sums to give them.", "The highest power factor is sought among the dopings of 10¹⁷ to 10²¹ per cm³ that give the coefficient the carriers' own sign, and leave the Fermi level within 0.5 eV of the gap. At 300 and 900 K it is still rising at one of those limits. At 300 K its coefficient is under 100 μV/K in size, so the carriers' own conduction of heat would leave a poor thermoelectric."], "on_the_method": {"known_error": "In our only tests with gaps over 1 eV in r²SCAN, on three oxides and TiCoSb, whose gaps reach 2.2 eV, it fell short of all 14 measured coefficients, typically by a third."}}, "run_times": {"this_property": ["r²SCAN single point, 2 runs (8 atoms): 8 s (4×4×4 k-mesh) and 15 s (200 k-points) on 4 vCPUs (AMD EPYC).", "r²SCAN single point with band energies, 2 runs (8 atoms, 4×4×4 k-mesh): 9 s (bands at 3 k-points) and 21 s (bands at 62 k-points) on 4 vCPUs (AMD EPYC).", "r²SCAN+SOC single point with band energies, 4 runs (8 atoms, 4×4×4 k-mesh): from 16 s (bands at 21 k-points) to 50 s (bands at 162 k-points) on 16 vCPUs (AMD EPYC), summing to 2.0 min.", "BoltzTraP2, band interpolation and Boltzmann transport (8 atoms, 10 bands, 328 irreducible k-points): 11 s on 4 vCPUs (AMD EPYC).", "BoltzTraP2, band interpolation and search for valleys (8 atoms, 10 bands, 328 irreducible k-points): 10 s on 4 vCPUs (AMD EPYC).", "Together these used 37 vCPU-minutes."]}}